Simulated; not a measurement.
{"formula": "MoSBr", "space_group": "F-43m", "property": "Seebeck coefficient against doping and temperature", "of": {"carriers": "holes"}, "method": {"name": "Boltzmann equation at a constant relaxation time, on HSE06's bands with spin–orbit coupling, as our own script fitted them to its levels and r²SCAN's", "program": "The DFT code and BoltzTraP2 26.3.1", "known_error": "In our only tests with gaps over 1 eV in r²SCAN, on three oxides and TiCoSb, whose gaps reach 2.2 eV, it fell short of all 14 measured coefficients, typically by a third."}, "notes": ["BoltzTraP2 interpolated the bands from 35 k-points that symmetry leaves distinct, and misses further points near the edges by about 2 meV.", "Each mass is that of one parabolic band with as many holes and the same conductivity or Seebeck coefficient.", "While one sign of carrier conducts, the coefficient depends on how the relaxation time changes with energy, and not on its length. The second set of values has scattering in proportion to the density of states, which in doped crystals missed measurements by more, nearly always falling short, and sometimes had the wrong sign.", "Doping only moves the Fermi level in the static crystal's bands, which is crude at 10²¹ per cm³. Phonon drag and polarons are left out, and whether the crystal can be so doped or so heated isn't calculated."], "caution": "Some of these results are doubtful; see the notes after them.", "structure": {"cell": {"a": 10.027}, "sites": [["Mo", "16e", 0.0976, 0.0976, 0.0976], ["S", "16e", 0.8689, 0.8689, 0.8689], ["Br", "16e", 0.3718, 0.3718, 0.3718]], "relaxed_in": "r²SCAN", "starting_structure": "a calculated one from the Materials Project"}, "values": {"net_doping_per_cm3": [1e+18, 1e+19, 1e+20, 1e+21], "seebeck_coefficient_microvolt_per_K": {"300 K": [758, 560, 361, 158], "600 K": [800, 602, 403, 203], "900 K": [819, 638, 440, 242]}, "seebeck_coefficient_with_scattering_by_density_of_states_microvolt_per_K": {"300 K": [765, 567, 368, 166], "600 K": [804, 605, 407, 206], "900 K": [702, 648, 451, 254]}, "conductivity_over_relaxation_time_1e18_per_ohm_m_s": {"300 K": [0.0022, 0.022, 0.22, 1.9], "600 K": [0.0014, 0.014, 0.14, 1.3], "900 K": [0.0011, 0.011, 0.11, 0.99]}, "undoped_seebeck_coefficient_microvolt_per_K": {"900 K": -958}, "undoped_seebeck_coefficient_with_scattering_by_density_of_states_microvolt_per_K": {"900 K": -972}, "undoped_conductivity_over_relaxation_time_1e18_per_ohm_m_s": {"900 K": 0.00054}, "undoped_carriers_of_each_sign_per_cm3": {"900 K": 1.7e+16}, "fermi_level_below_the_valence_band_top_eV": {"300 K": [-0.19, -0.13, -0.07, 0.0], "600 K": [-0.41, -0.29, -0.17, -0.05], "900 K": [-0.65, -0.47, -0.29, -0.11]}, "conductivity_mass_in_electron_masses": {"300 K": [13, 13, 13, 14], "600 K": [20, 20, 20, 22], "900 K": [26, 26, 27, 28]}, "seebeck_mass_in_electron_masses": {"300 K": [7.8, 7.8, 7.7, 6.6], "600 K": [5.4, 5.4, 5.3, 4.9], "900 K": [4.7, 4.7, 4.7, 4.6]}, "highest_power_factor_over_relaxation_time_1e10_W_per_m_K2_s": {"300 K": 5.1, "600 K": 5.4, "900 K": 5.8}, "doping_at_that_power_factor_per_cm3": {"300 K": 7e+20, "600 K": 1e+21, "900 K": 1e+21}, "seebeck_coefficient_at_that_power_factor_microvolt_per_K": {"300 K": 193, "600 K": 203, "900 K": 242}, "gap_of_these_bands_eV": 1.72}, "ground_state": {"method": "r²SCAN", "program": "dft", "energy_above_hull_meV_per_atom": 0, "magnetic_order": "none"}, "notes_on_the_results": {"notes": ["The holes are so heavy that they may hop rather than move in bands, which the calculation assumes.", "The bands are r²SCAN's, corrected by a fit to HSE06's own levels at 35 k-points. Near the edges the fit misses a point that is left out of it by about 1 meV, on average.", "The bands have a gap of 1.72 eV, against a gap of 1.03 eV in r²SCAN with spin–orbit coupling.", "Within 0.3 eV of their top, the valence bands have maxima at a point near k = (0.57, 0.57, 0.01) (one valley, in one spin–orbit branch), at X (3 valleys, in one spin–orbit branch, 0.04 eV lower), at X (one valley, in one spin–orbit branch, 0.15 eV lower), at X (3 valleys, in one spin–orbit branch, 0.16 eV lower) and further off at other points. Here k is in the reciprocal axes of the conventional cell. Valleys with a barrier of under 15 meV between them count as one. Where the coupling parts the spins, a valley that is named for a point may lie beside it.", "The undoped crystal's own electrons and holes change the coefficient by 10 μV/K or more up to 10¹⁸ per cm³ at 900 K, and the second set's often at heavier doping and lower temperature too. Those values hang on the gap, and on giving electrons and holes the same relaxation time.", "The undoped values hang on the gap, and the coefficient above all on the assumption that electrons and holes have the same relaxation time. At 900 K they hold only for a perfect crystal, since a real one's defects can outnumber so few carriers. At 900 K the coefficient can be tens of μV/K off, since the sums count no state over 18 kT from the Fermi level. At 300 and 600 K the gap is too wide for the sums to give them.", "The highest power factor is sought among the dopings of 10¹⁷ to 10²¹ per cm³ that give the coefficient the carriers' own sign, and leave the Fermi level within 0.5 eV of the gap. At 600 and 900 K it is still rising at one of those limits.", "The remaining notes are on the crystal's structure and ground state.", "At its size, the gap in r²SCAN is typically 20 to 40% too narrow, by our tests, and can be under half the real one."]}, "run_times": {"this_property": ["r²SCAN+SOC single point with band energies, 2 runs (12 atoms, 4×4×4 k-mesh): 13 s (bands at 16 k-points) and 16 s (bands at 47 k-points) on 16 vCPUs (AMD EPYC).", "r²SCAN+SOC single point with band energies, 2 runs (12 atoms, 4×4×4 k-mesh): 21 s (bands at 4 k-points) and 29 s (bands at 3 k-points) on 4 vCPUs (AMD EPYC).", "Gaussian-process model of a hybrid's correction to the bands, 3 runs: 2 s each on 4 vCPUs (AMD EPYC), summing to 6 s.", "HSE06+SOC single point with band energies, 2 runs (12 atoms, 16 k-points, light settings): 2.0 min (bands at 18 k-points) and 2.1 min (bands at 14 k-points) on 16 vCPUs (AMD EPYC).", "BoltzTraP2, band interpolation and Boltzmann transport (12 atoms, 14 bands, 35 irreducible k-points): 6 s on 4 vCPUs (AMD EPYC).", "BoltzTraP2, band interpolation and search for valleys (12 atoms, 14 bands, 35 irreducible k-points): 2 s on 4 vCPUs (AMD EPYC).", "Together these used 78 vCPU-minutes."]}}